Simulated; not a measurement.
{"formula": "Co2HfTe3", "space_group": "P2_1/m", "property": "magnetic ground state among collinear orders", "method": {"name": "r²SCAN+rVV10", "program": "dft", "known_error": "On metals of V to Ni other than oxides and halides in our tests, it told rightly whether a magnet has a net moment or is an antiferromagnet in 82 of 96, made strong magnets' net moments 14% too large on average, and gave moments to 13 of 22 that have no magnetic order. Its competing phases and elements may have used any of our builds. Put on one zero, their energies agreed within 0.13 meV per atom in nine of ten, but about one magnetic run in fifty ended in another state."}, "notes": ["The moments are spins alone, and a site's is that within a sphere whose radius is about 0.4 of its atom's shortest bond.", "A label such as Co1 counts that element's sites, in the structure's order.", "The values with spin–orbit coupling rest on a further run, with no atom moved and the spins started along c. All the others leave it out.", "Plain r²SCAN's moments in the antiferromagnetic metals that we tested were about right where the measured ones are large, but 1 to 2 μB too high where those are about 2 μB or less. Plain r²SCAN also gives moments, small or large, to many metals that have no magnetic order.", "r²SCAN puts the magnetic metals Cr, Fe and Co too low in energy beside many of their compounds, so this crystal's energy above the hull may be too high."], "caution": "Some of these results are doubtful; see the notes after them.", "structure": {"cell": {"a": 7.522, "b": 3.935, "c": 10.288, "beta": 105.7}, "sites": [["Co", "2e", 0.0367, 0.25, 0.4246], ["Co", "2e", 0.6017, 0.25, 0.088], ["Hf", "2e", 0.1913, 0.25, 0.6953], ["Te", "2e", 0.5707, 0.25, 0.8321], ["Te", "2e", 0.7415, 0.25, 0.5071], ["Te", "2e", 0.9611, 0.25, 0.1644]], "relaxed_in": "r²SCAN+rVV10", "starting_structure": "a calculated one from the Alexandria database"}, "values": {"magnetic_order": "antiferromagnetic", "kind_of_order_is_decided_in_this_method": false, "net_moment_μB_per_formula_unit": 0.0, "site_moments_μB": {"Co1": [1.16, -1.16], "Co2": [1.85, -1.85], "Hf": [0.07, -0.07], "Te2": [0.04, -0.04]}, "with_spin_orbit": {"sizes_of_spin_moments_μB": {"Co": {"from": 1.17, "to": 1.85}}}, "without_it_on_the_same_k_points": {"sizes_of_spin_moments_μB": {"Co": {"from": 1.18, "to": 1.86}}}, "list_of_orders": [{"order": "spins opposed in none of the Co1–Co1 pairs at 2.65 Å, none of the Co2–Co2 pairs at 2.71 Å, none of the Co1–Co2 pairs at 4.13 Å and all at 6.16 Å", "energy_meV_per_magnetic_atom": -4.8}, {"order": "parallel spins", "energy_meV_per_magnetic_atom": 0}, {"order": "the ground state's order (spins opposed in none of the Co1–Co1 pairs at 2.65 Å, all of the Co2–Co2 pairs at 2.71 Å, none of the Co1–Co2 pairs at 4.13 Å and none at 6.16 Å)", "energy_meV_per_magnetic_atom": 6.3}, {"order": "spins opposed in all of the Co1–Co1 pairs at 2.65 Å, all of the Co2–Co2 pairs at 2.71 Å, all of the Co1–Co2 pairs at 4.13 Å and all at 6.16 Å", "energy_meV_per_magnetic_atom": 80}]}, "ground_state": {"method": "r²SCAN+rVV10", "program": "dft", "energy_above_hull_meV_per_atom": 110}, "notes_on_the_results": {"notes": ["By their coarse meshes of k-points, the list's energies can be several meV off.", "The magnetic order is undecided, since the lowest states are too close to rank with confidence. One of them has a net moment of 1.1 μB per formula unit, and the values are for another. Spins are parallel out to 2.65 Å, and opposed in all of the Co2–Co2 pairs at 2.83 Å and in none of the Co1–Co1 pairs at 3.94 Å.", "This is the lowest state found from 32 collinear starts. The list's distances and energies, per Co, are from rougher runs with fewer k-points, on the structure relaxed from parallel spins. With the two compared states relaxed and with the full k-points, this state lies 6.9 meV per Co below parallel spins. The order that is lowest in the list ends 1.6 meV per Co above this one. The list leaves out further states, from +8.4 up.", "This order ends lower than in the list, after a relaxation that strains the crystal by up to 1.6% and shifts atoms by up to 0.14 Å."]}}